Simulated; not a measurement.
{"formula": "RbBiMnCl6", "space_group": "P-31c", "property": "Bader charges", "method": {"name": "r²SCAN+U+rVV10 (U = 1.7 eV on Mn), with Bader's analysis of the density", "program": "our DFT code", "known_error": "In our tests on over 100 crystals, our DFT code's and VASP's mean charges of an element differed by 0.01 e in the median, and by about 0.3 e at most, in perchlorates, where our DFT code's match a calculation with all the electrons."}, "notes": ["A Bader charge is not an oxidation state: in a salt it's usually smaller, and in an alloy it also counts how the atoms share the space.", "Our own script averages the atoms' charges, and gives any maximum of the density on a bond between two like atoms of a non-metal or metalloid to those atoms.", "The values leave out spin–orbit coupling.", "The remaining notes are on the crystal's structure and ground state.", "In our tests on five chlorides and bromides, the gap in r²SCAN with a U was up to 1.5 eV too narrow.", "With spin–orbit coupling a gap in r²SCAN+U+rVV10 is usually too narrow, so it needn't be nearer the real one than the gap without.", "r²SCAN+U+rVV10 can choose the wrong magnetic order, or give one to a crystal that really has none."], "caution": "The crystal's structure or ground state is in some doubt; see the notes after the results.", "values": {"mean_charges_e": {"Rb": 0.88, "Bi": 1.77, "Mn": 1.46, "Cl": -0.69}, "mean_basin_volumes_Å3": {"Rb": 29.1, "Bi": 20.4, "Mn": 11.4, "Cl": 34.5}}, "structure": {"cell": {"a": 6.863, "c": 13.882}, "sites": [["Rb", "2b", 0, 0, 0], ["Bi", "2c", "1/3", "2/3", 0.25], ["Mn", "2d", "2/3", "1/3", 0.25], ["Cl", "12i", 0.0189, 0.3829, 0.6419]], "relaxed_in": "r²SCAN+U+rVV10 (U = 1.7 eV on Mn)", "starting_structure": "a calculated one from the Alexandria database"}, "ground_state": {"method": "r²SCAN+U+rVV10", "program": "our DFT code", "energy_above_hull_meV_per_atom": 23, "magnetic_order": "ferromagnetic", "kind_of_order_is_decided_in_this_method": false}, "notes_on_the_results": {"notes": ["The basins leave out 5% of the cell, where the density is under 0.001 electrons per bohr³.", "The remaining notes are on the crystal's structure and ground state.", "The magnetic order is undecided, since the lowest states are too close to rank with confidence.", "The gap depends on the order: in r²SCAN+U+rVV10 and on the same k-points, another state, with opposed spins and no net moment, has a gap that is 0.05 eV wider."]}, "run_times": {"this_property": ["Our DFT code, r²SCAN+U+rVV10 single point with Bader charges (18 atoms, 75 k-points, spin-polarised): 29 s on 16 vCPUs (AMD EPYC)."]}}